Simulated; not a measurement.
{"series": "Capture at the levels of Ga_As–v_As in zinc-blende GaAs", "what_changes": "the charge", "about": "These values are gathered from the members' own records, and the series may have further members that aren't given here. A pair of members is compared in the methods that have both. The methods disagree on it if two put it in opposite orders, each by more than any stated margin, and it's otherwise too close to tell if one is within that margin. Signs are counted likewise. A percentage is null where the mean size is within the margin. Agreement between methods doesn't show that they're right.", "quantities": [{"quantity": "the level above the valence band, in eV", "methods_and_checks": ["DFT, in supercells of 120 to 224 sites, with the screened hybrid HSE06, r²SCAN with 1/ε∞ of exact exchange (DD-r²SCAN), the middle-range hybrid HISS and plain r²SCAN. Each has its own band edges and its own curves, along the line between the two charges' minima. A small v is a vacancy. HSE06's levels passed their lab check, missing 55 measured ones, mostly in Si, Ge and GaN, by 0.13 eV on average (10% of the gap), while HISS's and r²SCAN's failed it. HSE06's differences within a host missed by 0.14 eV, nearly their own mean size, its only three in oxides were about 0.4 eV too shallow, and no gate oxide or silicon nitride was checked."], "members": [{"member": "(+1/0)", "note": "Its own record has further notes.", "HSE06": 0.5, "HISS": 0.71}, {"member": "(0/-1)", "note": "Its own record has further notes.", "HSE06": 0.59, "DD-r²SCAN": 0.57, "HISS": 0.69, "r²SCAN": 0.39}, {"member": "(-2/-3)", "note": "-2 is never the stable charge. Its own record has further notes. The search for starts, in HSE06 or r²SCAN, met a state well under its own lowest Ga_As–v_As(-3), at this charge or another, in which the host had rearranged further or another defect had formed. That state wasn't taken as a start.", "HSE06": 0.98, "DD-r²SCAN": 0.97, "HISS": 1.11, "r²SCAN": 0.78}]}, {"quantity": "the mean of the two charges' relaxation energies, in eV", "methods_and_checks": ["DFT, in supercells of 120 to 224 sites, with the screened hybrid HSE06, r²SCAN with 1/ε∞ of exact exchange (DD-r²SCAN), the middle-range hybrid HISS and plain r²SCAN. Each has its own band edges and its own curves, along the line between the two charges' minima. A small v is a vacancy. These missed their lab check: 20 in HSE06, mostly in GaN, were too large by 0.17 eV on average (53% of their mean), as an offset and not a factor, though changes within a host were good to 28%."], "members": [{"member": "(+1/0)", "note": "Its own record has further notes."}, {"member": "(0/-1)", "note": "Its own record has further notes."}, {"member": "(-2/-3)", "note": "-2 is never the stable charge. Its own record has further notes."}]}, {"quantity": "the classical barrier to capturing an electron, in eV, where the level is in the gap and the curves give one under 2.5", "methods_and_checks": ["DFT, in supercells of 120 to 224 sites, with the screened hybrid HSE06, r²SCAN with 1/ε∞ of exact exchange (DD-r²SCAN), the middle-range hybrid HISS and plain r²SCAN. Each has its own band edges and its own curves, along the line between the two charges' minima. A small v is a vacancy. These missed their lab check: half of 16 in HSE06 were 0.12 to 2.3 eV where the measured activation energy is under 0.09, so a high one doesn't show that the real capture is slow."], "members": [{"member": "(+1/0)", "note": "Its own record has further notes. HSE06's, DD-r²SCAN's, HISS's and r²SCAN's rest on an extended curve.", "HSE06": 0.01, "DD-r²SCAN": 0.01, "HISS": 0.03, "r²SCAN": 0.0}, {"member": "(0/-1)", "note": "Its own record has further notes."}, {"member": "(-2/-3)", "note": "-2 is never the stable charge. Its own record has further notes.", "HSE06": 0.02, "DD-r²SCAN": 0.03, "HISS": 0.08, "r²SCAN": 0.0}]}, {"quantity": "the classical barrier to capturing a hole, in eV, where the level is in the gap and the curves give one under 2.5", "methods_and_checks": ["DFT, in supercells of 120 to 224 sites, with the screened hybrid HSE06, r²SCAN with 1/ε∞ of exact exchange (DD-r²SCAN), the middle-range hybrid HISS and plain r²SCAN. Each has its own band edges and its own curves, along the line between the two charges' minima. A small v is a vacancy. These missed their lab check: half of 16 in HSE06 were 0.12 to 2.3 eV where the measured activation energy is under 0.09, so a high one doesn't show that the real capture is slow."], "members": [{"member": "(+1/0)", "note": "Its own record has further notes.", "DD-r²SCAN": 0.09, "r²SCAN": 0.0}, {"member": "(0/-1)", "note": "Its own record has further notes. HSE06's, DD-r²SCAN's, HISS's and r²SCAN's rest on an extended curve."}, {"member": "(-2/-3)", "note": "-2 is never the stable charge. Its own record has further notes. HSE06's is not found, as too few points count. In HSE06 the carrier moves to other atoms on the way to the valence band, and the curves follow it."}]}]}